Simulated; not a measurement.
{"formula": "SrCu4Al4", "space_group": "I4/m", "property": "orbital make-up of the electronic states", "method": {"name": "r²SCAN, with Löwdin's projections of the states", "program": "our DFT code", "known_error": "In our tests on 61 crystals, our DFT code and VASP agreed within 0.05 eV on a centre and 1 point on a share nine times in ten, but another choice of orbitals often changes a share by 10 to 60% of itself, and typically moves a centre by 0.1 eV, or by 0.3 for an early metal's d and 0.7 for a metal's p."}, "notes": ["Our DFT code projects the states on free atoms' orbitals, made orthogonal by Löwdin's method, and our own script averages over energy, so counts and shares are approximate.", "A shell's centre is the mean energy of the middle 80% of its filled states, over all its element's atoms, and its marks are the means around their 10% and 90% points. Its count includes its share of the bonds, so a formally empty shell has one too.", "Energies are from the Fermi level, and states are counted down to −12 eV, or −17 for Al 3p. A shell may have gaps between its marks, so its centre is a mean and needn't be a level. Weight in a distant band can pull a mark far out, and the centre too.", "Densities of states are of both spins, and are converged to about 5%, except beside narrow peaks and in dips. Those at the Fermi level are averaged over about 0.1 eV, so beside a steep edge they take in its tail.", "The rest of the states lies in shells that aren't named, such as most elements' outer s, or in no orbital, as between the atoms. Most metals' empty p shells aren't projected on, so their neighbours' counts and shares take in part of that weight.", "The empty d shell of Sr is projected on for the shares, and not for the counts.", "The d shell of Sr is wide enough to take in part of the neighbours' states, so its weight at the Fermi level can be too high."], "structure": {"cell": {"a": 8.468, "c": 4.442}, "sites": [["Sr", "2a", 0, 0, 0], ["Cu", "8h", 0.1995, 0.3196, 0], ["Al", "8h", 0.1142, 0.6044, 0]], "relaxed_in": "r²SCAN", "starting_structure": "a calculated one from the Alexandria database"}, "values": {"filled_shells": {"Cu 3d": {"electrons_per_atom": 9.7, "centre_eV": -3.81, "lower_mark_eV": -4.7, "upper_mark_eV": -3.1}, "Al 3p": {"electrons_per_atom": 2.7, "centre_eV": -3.64, "lower_mark_eV": -7.7, "upper_mark_eV": -0.8}}, "states_at_the_fermi_level_per_eV_per_atom": 0.18, "mean_states_per_eV_per_atom_in_ranges_from_the_fermi_level": {"−1.5 to 0 eV": 0.28, "−0.3 to 0 eV": 0.13, "0 to 0.3 eV": 0.27, "0 to 1.5 eV": 0.35}, "shares_at_the_fermi_level_percent": {"Al 3p": 42, "Sr 4d": 19, "Cu 3d": 9, "the rest": 30}, "states_at_the_fermi_level_per_eV_per_atom_of_its_element": {"Sr 4d": 0.31, "Cu 3d": 0.034, "Al 3p": 0.17}}, "ground_state": {"method": "r²SCAN", "program": "our DFT code", "energy_above_hull_meV_per_atom": 100, "magnetic_order": "none"}, "notes_on_the_results": {"notes": ["Within 1.5 eV of the Fermi level the density of states, per eV and atom and averaged over about 0.1 eV, is highest (0.45) at +1.25 eV. Within 1.5 eV of the Fermi level it is lowest (0.12) at −0.10 eV."]}, "run_times": {"this_property": ["Our DFT code, r²SCAN single point with density of states, 2 runs (9 atoms, 9×9×9 k-mesh, 17×17×17 k-mesh for the density of states): 26 to 60 s each on 16 vCPUs.", "Of these, the runs added for the analysis of the shells (methods run: r²SCAN) used 16 vCPU-minutes.", "Of these, the runs added for the analysis of the Fermi level (methods run: r²SCAN) used 6.9 vCPU-minutes.", "A calculation may also rest on runs that weren't added for it."]}}